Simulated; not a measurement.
{"material": "amorphous La₀.₇Si₀.₃O₁.₂N₀.₃ on GaN", "family": "amorphous insulators on GaN and silicon carbide", "design": {"channel": "GaN", "host": "La", "guest": "Si", "share": 0.3, "nitrogen": 0.2}, "what": "band alignment of amorphous La₀.₇Si₀.₃O₁.₂N₀.₃ on GaN(0001)", "method": "The line-up is the mean of 10 stacks in r²SCAN, and the insulator's edges are the median of 6 vibrating cells in dielectric-dependent PBE0. All were quenched with the learned potential PET-MAD. The channel's edges are HSE06's, with spin–orbit coupling. The code is our DFT code, but for the channel's lattice and spin–orbit shift and the permittivity, which are VASP's. The interfaces are abrupt, with no interlayer. A stack has a gap if r²SCAN gives it over 0.3 eV at its one k-point. The others are averaged in, and the barriers are unsound if they are the majority. The optical permittivity is from r²SCAN in VASP.", "check_against_measurements": {"summary": "Barriers for holes were compared with 18 photoemission values from three groups, mostly of simple oxides on GaN. A change of insulator within one group's values was 0.63 eV off, against 1.03 eV for predicting no change, but among the metal oxides alone it was hardly better than predicting no change. Barriers for electrons failed the same check (1.6 eV off, no better than no change), and oxynitrides, the interface's own dipole and the other properties are unchecked.", "properties": {"barrier for holes": {"bar": "missed, with an error in a change of 0.63 eV, where 0.5 was allowed and predicting no change gives 1.03", "least_change_taken_as_resolved": "0.65 eV"}}, "failed": {"barrier for electrons": "an error in a change of 1.63 eV, against a bar of 0.50 and 1.60 for predicting no change"}}, "known_limit": "Against 12 measured cases on GaN and SiC, ten of this method's conduction edges were within about 0.8 eV, as often high as low. MgO's was about 3 eV too low, and that of an oxide of Al and Ti 1.5 eV too high. So a change in the barrier for electrons between insulators was no better than predicting none.", "caveats": ["By our own rule, a cell is partly crystallised if its cations' strongest Bragg peak is over half a perfect crystal's. Glassy ones have 0.15 to 0.4 of it, and some lie between.", "The hybrid's gaps of these glasses can miss those of real films by about 2 eV either way. Silica's is 9.9 eV against a measured 8.9 (Afanas'ev and Stesmans, 2000), and MgO's barriers on GaN are 2.3 eV for holes and 0.1 for electrons, against a measured 1.2 and 2.8 (Supardan and colleagues, 2019)."], "against_photoemission": "This very pair wasn't compared. In the check's La₂O₃ on GaN, the barrier for holes is 0.97 eV below one group's measured value. Nitrogen moves the valence edge, and this design may miss by another amount.", "percent_of_stacks_with_a_gap": 80.0, "channel_gap_ev": 3.154, "values": {"electron_barrier_ev": 1.904, "hole_barrier_ev": -0.402, "insulator_gap_ev": 4.656, "density_g_cm3": 5.351, "optical_permittivity": 4.065}, "standard_errors_of_sampling": {"electron_barrier_ev": 0.124, "hole_barrier_ev": 0.122, "insulator_gap_ev": 0.165, "density_g_cm3": 0.052, "optical_permittivity": 0.044}, "partly_crystallised_but_counted_with_the_rest": {"stacks": "0 of 10", "cells_of_the_glass": "0 of 6"}, "definitions": "The barrier for holes is the channel's valence edge less the insulator's, and that for electrons is the insulator's conduction edge less the channel's. By our own rule, the glass's valence edge passes over one filled level for every 20 anions, which in oxides usually puts it 0.2 to 0.7 eV under the highest, and with nitrogen can put it further. Its conduction edge passes over up to as many empty levels that are spread over fewer than ten atoms.", "run_times": ["r²SCAN and HSE06 on the channel's crystal in our DFT code (4 atoms): 11 s on 16 vCPUs (Intel Xeon).", "melt, quench and vibrations of the glass with PET-MAD, 6 runs (100 atoms): 1,238 to 1,759 s each on 4 vCPUs (AMD EPYC).", "r²SCAN relaxation of the glass in our DFT code, 6 runs (100 atoms): 263 to 801 s each on 16 vCPUs (Intel Xeon).", "levels of the glass in our DFT code, once with HSE06 and twice with dielectric-dependent PBE0, 6 runs (100 atoms): 248 to 489 s each on 16 vCPUs (AMD EPYC, Intel Xeon).", "melt and quench of the insulator on the channel with PET-MAD, 10 runs (276 atoms): 1,114 to 1,629 s each on 16 vCPUs (AMD EPYC).", "r²SCAN relaxation of the stack in our DFT code, 10 runs (366 atoms): 523 to 2,220 s each on 16 vCPUs (Intel Xeon)."]}